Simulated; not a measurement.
{"title": "The resistivity that dilute O adds to Ta", "method": "Plane-wave PAW DFT in our DFT code, at 570 eV with a Fermi–Dirac smearing of 0.1 eV. In a small cell of 64 sites, r²SCAN relaxed each defect from one or more shaken starts with no symmetry, and the lowest end was searched for lower electronic and magnetic states in each functional but LAK, which is run without spin, and only where r²SCAN finds no moment. A moment that gains under 0.01 eV is dropped. That form, and up to two within 0.2 eV of it, were then relaxed with their symmetry held in a large cell of 216 sites at the crystal's own lattice, which chose between them. The resistivity is that of a lone defect in the infinite metal, to all orders in the large cell's self-consistent potential (on 3×3×3 k-points), and is averaged over its equivalent sites and orientations. One at.% is one defect for each 100 of the crystal's atoms. PBEsol, RPBE and LAK take the same structure, scaled to their own volume of the crystal. It's the cold, dilute limit, with no phonons, clusters or Kondo effect, and with no spin–orbit coupling unless that is named.", "our tests": "In our r²SCAN tests on about ten symmetric defects in six good metals, a denser mesh or a smearing of 0.04 eV changed the resistivity by at most 2%, and a cell of half the size by at most 4% (or 5% for one very weak scatterer). On 28 impurities' places, about twice as many fresh starts of the same kinds found nothing lower by more than about 0.01 eV, but other kinds of start often did. The functionals' spread is no bound on the error. Every guest between the sites also had a separate search, which began with it in a host atom's place. That found a lower form for about one in twelve, all in compounds, and their records give that form or tell of it. About half of all the guests between the sites also had a wider search in VASP, which led to a form lower than ours for about 4% of them, so some of the rest probably have one too. Where H, B, C, N, O, F, P, S, Cl or Ar stands for a host atom, it was also searched from farther off that site. That found a lower form or pair at about one site in five, as their records say. Other guests had that search only in a few roomy hosts. About 600 of the searched sites also had a wider search in VASP, which led to a still lower form or pair at about 4% of them, so some of the rest probably have one too.", "lab check": "This method passed its lab check on elemental metals. The main method differed from the measured residual resistivities of 67 solutes and vacancies, in 12 elemental metals, by 30% on average, where our limit for passing is 35%. The 6 vacancies were off by a factor of 1.6 on average (5 too high), and the 12 solutes in cobalt by a factor of 1.6 on average (11 too low). The worst was a magnetic solute, too low by a factor of 4.9 in r²SCAN, but within a quarter in three other functionals. The main method differed from 6 less certain values, among them Ru's only two, by a factor of 2.3 on average. We found no measurement for Rh, Ir or a compound.", "host": {"formula": "Ta", "structure": "bcc", "space group": "Im-3m (229)", "a, b and c in r²SCAN, Å": [3.305, 3.305, 3.305]}, "defects": [{"defect": "O between the sites", "the added resistivity in the dilute limit, in µΩ·cm per at.%, as a mean over directions": {"r²SCAN": 4.55, "PBEsol": 4.22, "RPBE": 4.48, "LAK": 5.14}, "the methods' range, as % of their mean": 20, "that resistivity from the small cell, in r²SCAN": {"relaxed": 5.02, "relaxed, with spin–orbit coupling": 5.17}, "the relaxed defect, in r²SCAN": {"nearest atoms' distances from it, Å (and those of their sites in the perfect crystal)": ["2 Ta at 2.03 (1.65)", "4 Ta at 2.28 (2.34)"], "largest move of a host atom, Å": 0.37, "swelling of the crystal at a fixed number of sites, Å³, from the stress": 6.9, "Bader charge, e": -1.43}, "search": {"starts": 4, "of which ended in this form": 4}}, {"defect": "O bound to a vacancy on the Ta site", "the added resistivity in the dilute limit, in µΩ·cm per at.%, as a mean over directions": {"r²SCAN": 8.11, "PBEsol": 7.54, "RPBE": 8.02, "LAK": 9.34}, "the methods' range, as % of their mean": 22, "that resistivity from the small cell, in r²SCAN": {"relaxed": 8.3, "with the host's atoms left on their sites": 6.23, "relaxed, with spin–orbit coupling": 8.49}, "the relaxed defect, in r²SCAN": {"nearest atoms' distances from it, Å (and those of their sites in the perfect crystal)": ["1 Ta at 2.11 (1.75)", "4 Ta at 2.17 (2.34)"], "largest move of a host atom, Å": 0.36, "distance from the site's middle, Å": 1.55, "swelling of the crystal at a fixed number of sites, Å³, from the stress": -4.1, "Bader charge, e": -1.38}, "search": {"starts": 4, "of which ended in this form": 4}}], "where it sits": {"about": "Each place's energy over the lowest one's, in eV, with any host atom that it replaces returned to the crystal. Vibrations are left out, and this doesn't say how much dissolves.", "between the sites": {"r²SCAN": 0.0, "PBEsol": 0.0, "RPBE": 0.0}, "bound to a vacancy on the Ta site": {"r²SCAN": 2.21, "PBEsol": 2.15, "RPBE": 1.95}}, "series": ["The resistivity of O between the sites in conductors for wiring", "The resistivity of foreign atoms between the sites of Ta", "The resistivity of O in place of an atom in conductors for wiring", "The resistivity of foreign atoms on the Ta site of Ta"], "structures, in r²SCAN": {"crystal": {"primitive vectors, Å": [[-1.6527, 1.6527, 1.6527], [1.6527, -1.6527, 1.6527], [1.6527, 1.6527, -1.6527]], "atoms, Å": ["Ta 0 0 0"], "supercell, in primitive vectors": [[6, 0, 0], [0, 6, 0], [0, 0, 6]]}, "O between the sites": {"place in the crystal, Å": [1.653, 1.653, 0.0], "nearest atoms, from there": ["O 0 0 0", "Ta 0 0 -2.026", "Ta 0 0 2.026", "Ta -1.61 -1.61 0", "Ta 1.61 -1.61 0", "Ta -1.61 1.61 0", "Ta 1.61 1.61 0", "Ta 0 -3.299 1.677", "Ta 3.299 0 -1.677", "Ta -3.299 0 -1.677", "Ta -3.299 0 1.677", "Ta 0 3.299 -1.677", "Ta 3.299 0 1.677", "Ta 0 3.299 1.677", "Ta 0 -3.299 -1.677", "Ta 1.687 1.687 -3.379", "Ta -1.687 1.687 -3.379", "Ta -1.687 -1.687 3.379", "Ta 1.687 -1.687 3.379", "Ta -1.687 1.687 3.379", "Ta 1.687 1.687 3.379", "Ta 1.687 -1.687 -3.379", "Ta -1.687 -1.687 -3.379"]}, "O bound to a vacancy on the Ta site": {"place in the crystal, Å": [0.0, 0.0, 0.0], "nearest atoms, from there": ["O 0 1.551 0", "Ta 1.534 1.593 -1.534", "Ta -1.534 1.593 -1.534", "Ta -1.534 1.593 1.534", "Ta 1.534 1.593 1.534", "Ta -1.577 -1.612 1.577", "Ta 1.577 -1.612 1.577", "Ta 1.577 -1.612 -1.577", "Ta -1.577 -1.612 -1.577", "Ta 3.358 -0.004 0", "Ta -3.358 -0.004 0", "Ta 0 -0.004 3.358", "Ta 0 -0.004 -3.358", "Ta 0 -3.414 0", "Ta 0 3.662 0", "Ta -3.274 -0.015 3.274", "Ta 3.274 -0.015 3.274", "Ta 3.274 -0.015 -3.274", "Ta -3.274 -0.015 -3.274", "Ta 0 -3.295 3.28", "Ta 0 -3.295 -3.28", "Ta 3.28 -3.295 0", "Ta -3.28 -3.295 0", "Ta 0 3.304 -3.286", "Ta 3.286 3.304 0", "Ta -3.286 3.304 0", "Ta 0 3.304 3.286"]}}, "run_times": ["r²SCAN relaxation of the perfect crystal in our DFT code (1 atoms): 8 s on 8 vCPUs (AMD EPYC).", "r²SCAN relaxations from several starts, without symmetry, in our DFT code, 2 runs (64 to 65 atoms): 1,725 to 1,776 s each on 16 vCPUs (AMD EPYC).", "r²SCAN search for lower electronic states in our DFT code, in which at least one calculation stopped for want of memory: 1,219 s on 16 vCPUs (AMD EPYC).", "r²SCAN search for lower electronic states in our DFT code (65 atoms): 91 s on one H100.", "PBEsol stresses of the perfect crystal, for its volume, in our DFT code (1 atoms): 8 s on 8 vCPUs (AMD EPYC).", "PBEsol search for lower electronic states in our DFT code, in which at least one calculation stopped for want of memory: 519 s on 16 vCPUs (AMD EPYC).", "PBEsol search for lower electronic states in our DFT code (65 atoms): 42 s on one H100.", "RPBE stresses of the perfect crystal, for its volume, in our DFT code (1 atoms): 8 s on 8 vCPUs (AMD EPYC).", "RPBE search for lower electronic states in our DFT code, 2 runs (64 to 65 atoms): 472 to 2,106 s each on 16 vCPUs (AMD EPYC, Intel Xeon).", "r²SCAN relaxation in our DFT code, in which at least one calculation stopped for want of memory, 2 runs: 164 to 329 s each on 16 vCPUs (Intel Xeon, Intel Xeon 6975P-C).", "r²SCAN relaxation in our DFT code, 2 runs (216 to 217 atoms): 22 to 46 s each on one H100.", "r²SCAN residual resistivity in our DFT code, in which at least one calculation stopped for want of memory, 2 runs: 173 to 828 s each on 16 vCPUs (Intel Xeon 6975P-C).", "r²SCAN residual resistivity in our DFT code, 2 runs (216 to 217 atoms): 44 to 45 s each on one H100.", "PBEsol residual resistivity in our DFT code, in which at least one calculation stopped for want of memory, 2 runs: 368 to 1,083 s each on 16 vCPUs (Intel Xeon).", "PBEsol residual resistivity in our DFT code, 2 runs (216 to 217 atoms): 35 to 36 s each on one H100.", "RPBE residual resistivity in our DFT code, in which at least one calculation stopped for want of memory, 2 runs: 150 to 660 s each on 16 vCPUs (AMD EPYC, Intel Xeon).", "RPBE residual resistivity in our DFT code, 2 runs (216 to 217 atoms): 33 to 46 s each on one H100.", "LAK stresses of the perfect crystal, for its volume, in our DFT code (1 atoms): 8 s on 8 vCPUs (AMD EPYC).", "LAK residual resistivity in our DFT code, in which at least one calculation stopped for want of memory, 2 runs: 146 to 598 s each on 16 vCPUs (Intel Xeon, Intel Xeon 6975P-C).", "LAK residual resistivity in our DFT code, 2 runs (216 to 217 atoms): 51 s each on one H100.", "r²SCAN residual resistivity in our DFT code, 3 runs (64 to 65 atoms): 117 to 324 s each on 16 vCPUs (AMD EPYC, Intel Xeon, Intel Xeon Platinum 8488C).", "r²SCAN+SOC residual resistivity in our DFT code, in which at least one calculation stopped for want of memory, 2 runs: 125 to 911 s each on 16 vCPUs (AMD EPYC, Intel Xeon 6975P-C).", "r²SCAN+SOC residual resistivity in our DFT code, 2 runs (64 to 65 atoms): 41 to 45 s each on one H100.", "r²SCAN single point on the perfect supercell in our DFT code, 2 runs (64 to 216 atoms): 75 to 133 s each on 16 vCPUs (AMD EPYC, Intel Xeon).", "PBEsol single point on the perfect supercell in our DFT code (216 atoms): 105 s on 16 vCPUs (AMD EPYC).", "RPBE single point on the perfect supercell in our DFT code (216 atoms): 124 s on 16 vCPUs (AMD EPYC).", "r²SCAN stresses of the perfect crystal, for its volume, in our DFT code (1 atoms): 9 s on 8 vCPUs (AMD EPYC).", "r²SCAN search for lower electronic states in our DFT code (64 atoms): 1,284 s on 16 vCPUs (Intel Xeon 6975P-C).", "PBEsol search for lower electronic states in our DFT code (64 atoms): 765 s on 16 vCPUs (Intel Xeon Platinum 8488C)."]}